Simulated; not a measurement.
{"title": "K dissolved in IrO₂", "series": ["Guests in IrO₂, on the Ir site", "K in conducting borides, oxides and phosphides, on a metal's site"], "method": "Plane-wave PAW DFT in our DFT code, in a neutral periodic cell of the ideal crystal, of fixed size, at 0 K, with no zero-point energy or spin–orbit coupling. The learned potentials PET-MAD-S 1.6 and PET-OMat-S 1.0 proposed starting structures, and give none of the values. r²SCAN relaxed them with quicker settings: a 2×2×2 k-mesh, a smearing of 0.2 eV, coarser grids, larger cores for a host's late metals, and plane waves that fade out around 390 eV. r²SCAN's energies are single points at those structures, on a 5×5×5 mesh (interpolated from a coarser one) with that cutoff at 570 eV and a search for lower electronic and magnetic states, and are extrapolated from a smearing of 0.1 eV to none. PBEsol, RPBE and optB86b-vdW gave single points on the coarse mesh, with spin only where r²SCAN has moments and with those structures stretched to each one's own lattice, and take r²SCAN's correction for the mesh.", "definitions": "A solution energy is that of putting one guest atom in the crystal, and is positive where that costs energy. The guest comes from body-centred cubic K. A removed host atom goes to a reservoir at either of two limits. Each is where the host meets that pure element (face-centred cubic Ir; O₂ gas) or, if that comes first, where the other element's vacancies cost nothing. Each method has its own limits, which are named as in r²SCAN. These are outer bounds, which ignore antisites, the host's other compounds and any that the guest would form. A relaxation volume is by how much the defect would swell the crystal at a fixed shape (which the bulk modulus also assumes), from the cell's pressure. The strain energy is roughly what that swelling would take off the solution energy, and hasn't been taken off. A route's highest saddle includes the making of any vacancy, and so is its activation energy in equilibrium, along its easiest direction. Routes and sites that aren't listed aren't compared, and may be lower.", "known_errors": "These solution energies haven't been checked against measurements. In compounds, activation energies were on average 51% off the measured ones, and 9 of 10 were too high. That misses our mark for the values. In tests, a final mesh 1.6 times as dense moved 9 solution energies by 0.03 eV on average (0.9% of their size, and 0.06 eV at most). Cells of twice the size moved 15 solution energies by 0.05 eV on average (1.4% of their size, and 0.19 eV at most). VASP in our DFT code's place moved 9 solution energies by 0.01 eV on average (0.3% of their size, and 0.03 eV at most).", "doubts": ["Some of these results are doubtful; see the notes after them."], "host": {"name": "IrO₂", "structure": "rutile", "space_group": "P4_2/mnm (136)", "r²SCAN lattice constants, Å": [4.488, 4.488, 3.161], "r²SCAN bulk modulus, GPa": 305, "supercell": "144 sites, at least 12.69 Å from their images", "formation energy, eV per atom": {"r²SCAN": -0.95, "PBEsol": -0.88, "RPBE": -0.61, "optB86b-vdW": -0.95}, "r²SCAN mean Bader charges, e": {"Ir": 1.86, "O": -0.93}, "r²SCAN chemical potentials, in eV from the pure elements'": {"Ir-rich": {"Ir": 0.0, "O": -1.43}, "O-rich": {"Ir": -2.86, "O": 0.0}}}, "sites": {"on the Ir site": {"solution energy, eV": {"against pure Ir": {"r²SCAN": 2.96, "PBEsol": 2.4, "RPBE": 2.08, "optB86b-vdW": 2.27}, "Ir-rich": {"r²SCAN": 2.96, "PBEsol": 2.4, "RPBE": 2.08, "optB86b-vdW": 2.27}, "O-rich": {"r²SCAN": 0.1, "PBEsol": -0.25, "RPBE": 0.25, "optB86b-vdW": -0.57}}, "agreement": "r²SCAN, PBEsol, RPBE and optB86b-vdW put its value against pure Ir from 2.08 to 2.96 eV, a spread of 30% of r²SCAN's value.", "in r²SCAN": {"guest's nearest atoms' distances, Å": {"O": [2.21, 2.21, 2.23, 2.23, 2.38, 2.38]}, "guest's Bader charge, e": 0.83, "guest's Bader volume, Å³": 12.9, "guest's moment, μB": 0.03, "relaxation volume, Å³": 12.0, "those distances in the perfect crystal, Å": {"O": [1.96, 1.96, 1.99, 1.99, 1.99, 1.99]}, "guest's distance from the site, Å": 0.29, "largest move of a host atom, Å": 0.4, "strain energy of the fixed cell, eV": 0.09, "atoms around the guest (x y z from it, Å)": "O -1.24 -1.83 0.00; O 1.83 1.24 0.00; O -0.76 0.79 -1.94; O -0.77 0.78 1.94; O 1.11 -1.12 1.79; O 1.11 -1.12 -1.79; O -2.87 1.17 0.00; O -1.17 2.87 0.00; Ir 0.20 -0.20 -3.21; Ir 0.21 -0.20 3.21; Ir -2.07 2.07 -1.63; Ir -2.07 2.07 1.63"}}}, "compared": {"Ir-rich": {"each route's highest saddle over the guest on its lowest site, eV": {"by Ir vacancies": {"r²SCAN": 7.8, "PBEsol": 6.73, "RPBE": 5.76, "optB86b-vdW": 6.68}}}, "O-rich": {"each route's highest saddle over the guest on its lowest site, or in a pair with a vacancy where that lies lower, eV": {"by Ir vacancies": {"r²SCAN": 4.94, "PBEsol": 4.46, "RPBE": 4.1, "optB86b-vdW": 4.34}}, "such a pair's depth under the lowest site, with its vacancy paid for and with no clusters, eV": {"on Ir sites": {"r²SCAN": -0.23, "PBEsol": 0.38, "RPBE": 0.17, "optB86b-vdW": 0.5}}}}, "notes_on_the_results": {"doubts": ["The route by Ir vacancies has doubts, which its own record lists."]}, "run_times": ["r²SCAN relaxation of the perfect supercell, in our DFT code (144 atoms): 59 s on 16 vCPUs (AMD EPYC).", "r²SCAN single points at the full cutoff, on the fine mesh with a search for lower electronic states, and on the coarse mesh, in our DFT code (144 atoms): 539 s on 32 vCPUs (AMD EPYC).", "single points in PBEsol, RPBE, optB86b-vdW, in our DFT code (144 atoms): 159 s on 8 vCPUs (AMD EPYC).", "relaxations of a reference crystal or molecule in each functional, in our DFT code, 8 runs (1 to 6 atoms): 8 to 46 s each on 8 vCPUs (AMD EPYC, Intel Xeon 6975P-C).", "a search for single sites' forms with the learned potential PET-MAD-S 1.6, which only proposes structures (144 atoms): 154 s on 4 vCPUs (AMD EPYC).", "r²SCAN relaxations of one site, in our DFT code (144 atoms): 114 s on 8 vCPUs (AMD EPYC 9755).", "r²SCAN single points at the full cutoff, on the fine mesh with a search for lower electronic states, and on the coarse mesh, in our DFT code (144 atoms): 154 s on one H100.", "single points in PBEsol, RPBE, optB86b-vdW, in our DFT code (144 atoms): 43 s on one H100."]}